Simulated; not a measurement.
{"material": "LaIr₅ on Ge(111)", "family": "metallic compounds on silicon and germanium", "design": {"semiconductor": "Ge", "face": "(111)", "contact": "LaIr5"}, "name": "LaIr₅ on Ge(111)", "semiconductor": "Ge", "semiconductor_face": "(111)", "contact": "LaIr5", "contact_structure": "relaxed from COD 1523280", "contact_space_group": "P6/mmm", "spin": "none, so any magnetic order is left out", "terminating_element": null, "segregated_element": null, "method": "Periodic cells of alternating semiconductor and contact, each with two interfaces and its own orientation of the contact, which takes the strain. The learned potential PET-MAD chose each cell's endings and arrangement. Our DFT code then relaxed all but the semiconductor's middle in r²SCAN (PAW, 480 eV). A barrier joins r²SCAN's Fermi level to the bulk's HSE06 band edges through the electrostatic potential in that middle, with spin–orbit coupling in the valence edge. It and the interface energy are means of the cell's two interfaces. The interface energy is against the bulk semiconductor and the strained contact, whose strain energy is the learned potential's, at the chemical potentials given, which are in the middle of any range that is left free, and against the pure element for any added atoms. That with no reservoir has each cell at the potentials that favour it least, of those that the two crystals allow. A relaxation has settled once its forces are under 0.12 eV/Å and the next step promises under 0.03 eV, or once they are under 0.35 eV/Å and two steps have gained under 0.03 eV.", "check_against_measurements": {"summary": "This method failed its comparison with measurements on such contacts. Against published barriers of 12 compound contacts on Si and Ge, half of them sputtered nitrides and most with one reading, it was 0.30 eV off (root mean square). The difference between two contacts was 0.36 eV off, which is worse than the 0.26 eV of predicting none, and had the right sign in only 7 of 18 pairs that differ by 0.2 eV or more. Three of the nitrides, including the worst miss, had an amorphous layer at the interface, which the calculation lacks, but it fails without them too. SiGe and interface energies are unchecked. So these values are this method's, and aren't known to be a real contact's.", "properties": {}}, "known_limit": "In the comparison with measurements, six of the seven contacts on Ge whose electron barriers were calculated under 0.35 eV measure 0.49 to 0.60 eV. So a low calculated electron barrier on Ge, or a high one for holes, is probably not a real contact's.", "notes": ["every interface is clean and at 0 K; the search lets the outer 3 to 4 Å of each crystal mix, which for a reactive metal can take up most or all of the contact, as that may be only 11 Å thick", "the search is short and can miss the lowest arrangement, and the barriers have no image lowering or band bending", "the k-mesh is shifted to leave out the zone's centre, so states at a band's very edge aren't sampled; a negative barrier means that the Fermi level lies in the band, and its size is rough", "VASP supplied the band edges' small steps from the k-mesh to the true extrema, and the spin–orbit shift"], "caution": "Some of these results are doubtful; see the notes after them.", "electron_barrier_eV": 0.64, "hole_barrier_eV": 0.01, "hse06_band_gap_eV": 0.65, "interface_energy_J_per_m2": -0.82, "interface_energy_with_no_reservoir_J_per_m2": -0.34, "values_are": "means over the cells", "cells_without_a_result": 0, "barrier_standard_error_eV": 0.08, "barrier_standard_error_is": "from the difference between a cell's two interfaces", "chemical_potentials_against_the_elements_eV": {"Ge": 0.0, "La": -0.94, "Ir": -0.19}, "cells": [{"contact_face": "(0001)", "contact_strains_percent": [-0.8, -0.8], "area_angstrom2": 97.6, "formula": "Ge107Ir66La18", "electron_barrier_eV": 0.65, "hole_barrier_eV": 0.01, "interface_energy_J_per_m2": -0.92, "k_mesh": [4, 4, 1], "largest_force_eV_per_angstrom": 0.107, "relaxation_settled": true, "thickest_mixed_layer_angstrom": 3.0, "contact_atoms": 84, "contact_atoms_over_3.6_angstrom_from_the_semiconductors": 41, "structure_from_the_learned_potential": {"lattice_angstrom": [[-2.007, 10.427, 0.0], [-8.027, -6.951, 0.0], [-3.848, -4.617, 39.447]], "species": ["Ir", "Ir", "Ir", "Ir", "Ir", "Ir", "Ir", "Ir", "Ir", "Ir", "Ir", "Ir", "La", "La", "La", "La", "Ge", "Ge", "Ge", "Ge", "Ge", "Ir", "Ir", "Ir", "Ge", "Ir", "Ir", "Ir", "Ge", "Ge", "Ir", "Ge", "Ge", "La", "Ge", "Ge", "Ge", "Ge", "Ge", "Ge", "Ge", "Ge", "Ge", "Ge", "Ge", "Ge", "Ge", "Ge", "Ge", "Ge", "Ge", "Ge", "Ge", "Ge", "Ge", "Ge", "Ge", "Ge", "Ge", "Ge", "Ge", "Ge", "Ge", "Ge", "Ge", "Ge", "Ge", "Ge", "Ge", "Ge", "Ge", "Ge", "Ge", "Ge", "Ge", "Ge", "Ge", "Ge", "Ge", "Ge", "Ge", "Ge", "Ge", "Ge", "Ge", "Ge", "Ge", "Ge", "Ge", "Ge", "Ge", "Ge", "Ge", "Ge", "Ge", "Ge", "Ge", "Ge", "Ge", "Ge", "Ge", "Ge", "Ge", "Ge", "Ge", "Ge", "Ge", "Ge", "Ge", "Ge", "Ge", "Ge", "Ge", "Ge", "Ge", "Ge", "Ge", "Ge", "Ge", "Ge", "La", "Ge", "Ge", "Ge", "Ge", "Ir", "Ir", "Ge", "Ge", "Ge", "Ir", "Ge", "Ir", "Ir", "Ir", "Ir", "Ge", "Ge", "Ge", "La", "La", "La", "La", "Ir", "Ir", "Ir", "Ir", "Ir", "Ir", "Ir", "Ir", "Ir", "Ir", "Ir", "Ir", "Ir", "Ir", "Ir", "Ir", "Ir", "Ir", "Ir", "Ir", "La", "La", "La", "La", "Ir", "Ir", "Ir", "Ir", "Ir", "Ir", "Ir", "Ir", "Ir", "Ir", "Ir", "Ir", "Ir", "Ir", "Ir", "Ir", "Ir", "Ir", "Ir", "Ir", "La", "La", "La", "La"], "cartesian_positions_angstrom": [[-7.542, -5.004, -15.632], [-5.012, 6.29, -15.598], [-2.56, 5.484, -15.537], [-6.515, 1.872, -15.591], [-9.036, 2.778, -15.275], [-1.532, 0.237, -15.548], [-4.539, 3.692, -15.313], [-5.558, -3.319, -15.549], [-8.534, 0.183, -15.61], [-4.067, 1.069, -15.616], [-8.111, -2.45, -15.18], [-3.54, -1.507, -15.161], [-2.157, 2.842, -13.959], [-6.942, 4.487, -14.041], [-3.006, 8.157, -13.885], [-6.143, -0.943, -13.852], [-6.032, 7.242, -13.423], [-8.048, -6.357, -13.372], [-3.204, 0.12, -13.278], [-7.791, 1.622, -13.265], [-1.343, 5.672, -13.19], [-5.191, 1.91, -13.162], [-3.988, 5.47, -13.066], [-7.121, -4.092, -13.065], [-4.365, 3.528, -11.533], [-1.504, -0.177, -11.442], [-8.332, 0.116, -11.304], [-5.152, -3.057, -11.25], [-0.799, 2.197, -11.176], [-7.518, -2.284, -11.284], [-2.039, 4.267, -11.152], [-5.919, 0.748, -11.141], [-4.884, 6.435, -10.992], [-8.111, 4.155, -10.809], [-3.899, -0.954, -10.762], [-2.39, 8.229, -10.776], [-0.233, -0.084, -8.783], [-5.933, -3.431, -8.855], [-5.849, 3.416, -8.838], [-8.063, -0.021, -8.763], [-1.937, 3.589, -8.743], [-4.031, 6.873, -8.627], [-4.043, -0.029, -8.454], [-7.998, 4.616, -7.852], [-6.083, 1.166, -7.807], [-2.052, 1.248, -7.808], [-7.944, -2.324, -7.802], [-3.998, -2.376, -7.73], [-2.017, 8.057, -7.782], [-3.966, 4.582, -7.767], [-8.027, -2.317, -5.325], [-2.007, 8.11, -5.325], [-6.02, 1.158, -5.325], [-8.027, 4.634, -5.325], [-2.007, 1.158, -5.325], [-4.013, 4.634, -5.325], [-4.013, -2.317, -5.325], [-6.02, -1.158, -4.506], [-8.027, 2.317, -4.506], [-4.013, 2.317, -4.506], [-6.02, 5.793, -4.506], [-8.027, -4.634, -4.506], [-2.007, 5.793, -4.506], [-2.007, -1.158, -4.506], [-6.02, -1.158, -2.048], [-8.027, 2.317, -2.048], [-4.013, 2.317, -2.048], [-6.02, 5.793, -2.048], [-8.027, -4.634, -2.048], [-2.007, 5.793, -2.048], [-2.007, -1.158, -2.048], [-4.013, 0.0, -1.229], [-6.02, 3.476, -1.229], [-2.007, 3.476, -1.229], [-4.013, 6.951, -1.229], [-6.02, -3.476, -1.229], [-8.027, 0.0, -1.229], [-2.007, 10.427, -1.229], [-4.013, 0.0, 1.229], [-6.02, 3.476, 1.229], [-2.007, 3.476, 1.229], [-4.013, 6.951, 1.229], [-6.02, -3.476, 1.229], [-8.027, 0.0, 1.229], [0.0, 0.0, 1.229], [-2.007, 1.158, 2.048], [-4.013, 4.634, 2.048], [-8.027, -2.317, 2.048], [-2.007, 8.11, 2.048], [-4.013, -2.317, 2.048], [-6.02, 1.158, 2.048], [-8.027, 4.634, 2.048], [-2.007, 1.158, 4.506], [-4.013, 4.634, 4.506], [-8.027, -2.317, 4.506], [-2.007, 8.11, 4.506], [-4.013, -2.317, 4.506], [-6.02, 1.158, 4.506], [-8.027, 4.634, 4.506], [-8.027, -4.634, 5.325], [-2.007, 5.793, 5.325], [-6.02, -1.158, 5.325], [-8.027, 2.317, 5.325], [-2.007, -1.158, 5.325], [-4.013, 2.317, 5.325], [-6.02, 5.793, 5.325], [-6.027, 5.801, 7.705], [-2.031, 5.92, 7.755], [-3.971, 2.326, 7.764], [-7.93, 2.228, 7.795], [-6.089, -1.304, 7.816], [-7.978, -4.594, 7.847], [-2.056, -1.13, 7.878], [-5.925, 3.518, 8.529], [-2.046, 3.652, 8.658], [-4.082, 6.935, 8.657], [-9.86, 3.456, 8.661], [-4.25, 0.018, 8.695], [-8.015, -0.103, 8.815], [-5.929, -3.609, 8.882], [-2.008, 1.128, 10.421], [-6.918, 1.333, 10.906], [-5.63, 4.299, 10.879], [-8.627, 3.706, 11.006], [-2.583, 4.724, 11.083], [-4.383, 6.504, 11.042], [-4.743, 0.178, 11.11], [-7.749, -3.601, 11.213], [-4.091, -2.113, 11.212], [-8.31, -1.137, 11.352], [-5.319, -4.284, 11.356], [-3.268, 8.672, 11.547], [-4.115, 4.226, 12.942], [-2.002, 10.169, 13.008], [-2.938, -0.829, 13.111], [-7.479, 0.368, 13.106], [-4.834, 0.914, 13.421], [-6.956, -4.902, 13.311], [-5.68, 6.206, 13.302], [-2.57, 6.751, 13.77], [-6.935, 3.299, 13.733], [-5.981, -1.967, 13.759], [-1.921, 1.982, 13.781], [-1.377, -0.95, 15.267], [-3.371, -2.67, 15.192], [-8.865, 1.634, 15.167], [-4.392, 2.578, 15.178], [-8.318, -0.971, 15.61], [-4.867, 5.124, 15.552], [-5.38, -4.503, 15.475], [-2.368, 4.296, 15.537], [-7.896, -3.568, 15.308], [-6.377, 0.774, 15.579], [-7.404, -6.222, 15.588], [-3.856, -0.096, 15.637], [-3.909, 3.725, 17.547], [-8.045, 0.795, 17.543], [-2.684, -1.46, 17.532], [-6.958, -4.514, 17.537], [-5.865, 6.588, 17.496], [-9.967, 2.539, 17.507], [-4.815, 1.355, 17.548], [-8.776, -2.629, 17.555], [-6.924, 3.543, 17.608], [-2.832, 6.65, 17.638], [-5.878, -1.652, 17.638], [-1.827, 1.526, 17.647], [-4.351, 2.501, 19.921], [-8.359, -0.95, 19.494], [-3.345, -2.705, 19.864], [-7.362, -6.198, 19.48], [-4.889, 5.126, 19.494], [-8.905, 1.646, 19.895], [-3.884, -0.115, 19.49], [-7.9, -3.589, 19.893], [-5.373, -4.439, 19.698], [-1.363, -0.923, 19.821], [-6.372, 0.8, 19.66], [-2.364, 4.249, 19.715], [-3.986, 4.193, 21.858], [-7.867, 0.27, 21.848], [-3.028, -1.013, 21.875], [-6.891, -4.984, 21.873], [-5.765, 6.058, 21.867], [-9.848, 3.084, 21.908], [-4.791, 0.821, 21.892], [-8.856, -2.133, 21.841], [-6.844, 3.25, 21.7], [-2.887, 7.013, 21.703], [-5.854, -1.992, 21.689], [-1.899, 1.785, 21.759]]}, "structure_relaxed_in_r2scan": {"lattice_angstrom": [[-2.007, 10.427, 0.0], [-8.027, -6.951, 0.0], [-3.471, -4.894, 39.451]], "species": ["Ir", "Ir", "Ir", "Ir", "Ir", "Ir", "Ir", "Ir", "Ir", "Ir", "Ir", "Ir", "La", "La", "La", "La", "Ge", "Ge", "Ge", "Ge", "Ge", "Ir", "Ir", "Ir", "Ge", "Ir", "Ir", "Ir", "Ge", "Ge", "Ir", "Ge", "Ge", "La", "Ge", "Ge", "Ge", "Ge", "Ge", "Ge", "Ge", "Ge", "Ge", "Ge", "Ge", "Ge", "Ge", "Ge", "Ge", "Ge", "Ge", "Ge", "Ge", "Ge", "Ge", "Ge", "Ge", "Ge", "Ge", "Ge", "Ge", "Ge", "Ge", "Ge", "Ge", "Ge", "Ge", "Ge", "Ge", "Ge", "Ge", "Ge", "Ge", "Ge", "Ge", "Ge", "Ge", "Ge", "Ge", "Ge", "Ge", "Ge", "Ge", "Ge", "Ge", "Ge", "Ge", "Ge", "Ge", "Ge", "Ge", "Ge", "Ge", "Ge", "Ge", "Ge", "Ge", "Ge", "Ge", "Ge", "Ge", "Ge", "Ge", "Ge", "Ge", "Ge", "Ge", "Ge", "Ge", "Ge", "Ge", "Ge", "Ge", "Ge", "Ge", "Ge", "Ge", "Ge", "Ge", "Ge", "La", "Ge", "Ge", "Ge", "Ge", "Ir", "Ir", "Ge", "Ge", "Ge", "Ir", "Ge", "Ir", "Ir", "Ir", "Ir", "Ge", "Ge", "Ge", "La", "La", "La", "La", "Ir", "Ir", "Ir", "Ir", "Ir", "Ir", "Ir", "Ir", "Ir", "Ir", "Ir", "Ir", "Ir", "Ir", "Ir", "Ir", "Ir", "Ir", "Ir", "Ir", "La", "La", "La", "La", "Ir", "Ir", "Ir", "Ir", "Ir", "Ir", "Ir", "Ir", "Ir", "Ir", "Ir", "Ir", "Ir", "Ir", "Ir", "Ir", "Ir", "Ir", "Ir", "Ir", "La", "La", "La", "La"], "cartesian_positions_angstrom": [[-7.833, -4.765, -15.645], [-5.31, 6.533, -15.564], [-2.844, 5.751, -15.447], [-6.81, 2.112, -15.552], [-9.299, 3.03, -15.267], [-1.807, 0.469, -15.576], [-4.803, 3.928, -15.34], [-5.849, -3.053, -15.561], [-8.828, 0.427, -15.679], [-4.333, 1.314, -15.598], [-8.416, -2.207, -15.23], [-3.812, -1.266, -15.154], [-2.428, 3.051, -13.871], [-7.193, 4.764, -14.001], [-3.27, 8.386, -13.795], [-6.466, -0.631, -13.898], [-6.341, 7.523, -13.439], [-8.296, -6.076, -13.394], [-3.568, 0.37, -13.298], [-8.064, 1.961, -13.218], [-1.598, 5.893, -13.149], [-5.486, 2.225, -13.154], [-4.226, 5.618, -12.999], [-7.374, -3.788, -13.147], [-4.6, 3.684, -11.379], [-1.834, 0.066, -11.635], [-8.54, 0.342, -11.34], [-5.403, -2.948, -11.248], [-0.899, 2.341, -11.112], [-7.73, -2.037, -11.297], [-2.23, 4.427, -11.139], [-6.14, 0.989, -11.162], [-5.131, 6.594, -10.98], [-8.295, 4.285, -10.828], [-4.23, -0.756, -10.848], [-2.392, 8.825, -10.642], [-0.017, -0.101, -8.498], [-5.971, -3.355, -8.829], [-5.864, 3.457, -8.838], [-8.065, 0.037, -8.798], [-1.963, 3.616, -8.748], [-4.071, 6.924, -8.674], [-3.981, -0.021, -8.483], [-7.926, 4.674, -7.82], [-6.043, 1.166, -7.827], [-1.978, 1.244, -7.829], [-7.971, -2.282, -7.818], [-3.999, -2.349, -7.724], [-1.995, 8.014, -7.74], [-3.982, 4.624, -7.775], [-8.027, -2.317, -5.325], [-2.007, 8.11, -5.325], [-6.02, 1.158, -5.325], [-8.027, 4.634, -5.325], [-2.007, 1.158, -5.325], [-4.013, 4.634, -5.325], [-4.013, -2.317, -5.325], [-6.02, -1.158, -4.506], [-8.027, 2.317, -4.506], [-4.013, 2.317, -4.506], [-6.02, 5.793, -4.506], [-8.027, -4.634, -4.506], [-2.007, 5.793, -4.506], [-2.007, -1.158, -4.506], [-6.02, -1.158, -2.048], [-8.027, 2.317, -2.048], [-4.013, 2.317, -2.048], [-6.02, 5.793, -2.048], [-8.027, -4.634, -2.048], [-2.007, 5.793, -2.048], [-2.007, -1.158, -2.048], [-4.013, 0.0, -1.229], [-6.02, 3.476, -1.229], [-2.007, 3.476, -1.229], [-4.013, 6.951, -1.229], [-6.02, -3.476, -1.229], [-8.027, 0.0, -1.229], [-2.007, 10.427, -1.229], [-4.013, 0.0, 1.229], [-6.02, 3.476, 1.229], [-2.007, 3.476, 1.229], [-4.013, 6.951, 1.229], [-6.02, -3.476, 1.229], [-8.027, 0.0, 1.229], [0.0, 0.0, 1.229], [-2.007, 1.158, 2.048], [-4.013, 4.634, 2.048], [-8.027, -2.317, 2.048], [-2.007, 8.11, 2.048], [-4.013, -2.317, 2.048], [-6.02, 1.158, 2.048], [-8.027, 4.634, 2.048], [-2.007, 1.158, 4.506], [-4.013, 4.634, 4.506], [-8.027, -2.317, 4.506], [-2.007, 8.11, 4.506], [-4.013, -2.317, 4.506], [-6.02, 1.158, 4.506], [-8.027, 4.634, 4.506], [-8.027, -4.634, 5.325], [-2.007, 5.793, 5.325], [-6.02, -1.158, 5.325], [-8.027, 2.317, 5.325], [-2.007, -1.158, 5.325], [-4.013, 2.317, 5.325], [-6.02, 5.793, 5.325], [-5.997, 5.8, 7.722], [-2.011, 5.951, 7.747], [-3.979, 2.318, 7.764], [-7.924, 2.27, 7.798], [-6.083, -1.302, 7.802], [-7.981, -4.6, 7.849], [-2.041, -1.146, 7.843], [-5.912, 3.513, 8.577], [-2.036, 3.677, 8.617], [-4.048, 6.949, 8.688], [-9.894, 3.423, 8.703], [-4.195, -0.029, 8.658], [-7.976, -0.069, 8.8], [-5.927, -3.598, 8.866], [-2.04, 1.243, 10.416], [-6.865, 1.233, 10.965], [-5.531, 4.3, 10.919], [-8.648, 3.68, 11.036], [-2.538, 4.7, 11.048], [-4.308, 6.492, 11.068], [-4.616, 0.165, 11.091], [-7.622, -3.612, 11.142], [-3.985, -2.135, 11.168], [-8.266, -1.149, 11.3], [-5.217, -4.288, 11.408], [-3.173, 8.802, 11.505], [-3.975, 4.201, 12.997], [-1.873, 10.179, 13.115], [-2.909, -0.916, 13.121], [-7.523, 0.314, 13.134], [-4.736, 0.878, 13.419], [-6.851, -4.893, 13.326], [-5.58, 6.16, 13.321], [-2.507, 6.764, 13.71], [-6.845, 3.266, 13.711], [-5.91, -1.95, 13.762], [-1.814, 1.881, 13.811], [-1.284, -1.032, 15.322], [-3.298, -2.708, 15.194], [-8.801, 1.604, 15.224], [-4.292, 2.516, 15.189], [-8.264, -1.0, 15.614], [-4.811, 5.07, 15.57], [-5.317, -4.523, 15.425], [-2.307, 4.293, 15.417], [-7.825, -3.589, 15.322], [-6.295, 0.737, 15.508], [-7.332, -6.25, 15.64], [-3.772, -0.135, 15.663], [-3.716, 3.679, 17.544], [-7.9, 0.763, 17.546], [-2.65, -1.517, 17.549], [-6.848, -4.471, 17.549], [-5.82, 6.555, 17.507], [-9.844, 2.495, 17.545], [-4.788, 1.354, 17.544], [-8.79, -2.693, 17.549], [-6.832, 3.521, 17.657], [-2.752, 6.664, 17.632], [-5.815, -1.686, 17.696], [-1.728, 1.466, 17.698], [-4.285, 2.5, 19.868], [-8.289, -0.974, 19.539], [-3.287, -2.718, 19.843], [-7.291, -6.196, 19.526], [-4.778, 5.115, 19.499], [-8.782, 1.638, 19.856], [-3.773, -0.105, 19.536], [-7.794, -3.583, 19.848], [-5.28, -4.468, 19.731], [-1.268, -0.975, 19.797], [-6.284, 0.762, 19.677], [-2.279, 4.245, 19.743], [-3.878, 4.196, 21.853], [-7.722, 0.239, 21.869], [-2.942, -1.026, 21.866], [-6.836, -5.009, 21.874], [-5.651, 5.998, 21.855], [-9.754, 3.05, 21.899], [-4.772, 0.77, 21.88], [-8.787, -2.151, 21.856], [-6.764, 3.24, 21.68], [-2.776, 6.989, 21.663], [-5.776, -2.021, 21.682], [-1.817, 1.746, 21.682]]}}, {"contact_face": "(10-11)", "contact_strains_percent": [5.4, -2.2], "area_angstrom2": 69.7, "formula": "Ge73Ir46La14", "electron_barrier_eV": 0.62, "hole_barrier_eV": 0.03, "interface_energy_J_per_m2": -0.81, "rough_electron_barriers_at_the_semiconductors_upper_and_lower_faces_from_the_field_in_its_middle_eV": [0.78, 0.47], "k_mesh": [4, 4, 1], "largest_force_eV_per_angstrom": 0.073, "relaxation_settled": true, "thickest_mixed_layer_angstrom": 4.1, "contact_atoms": 60, "contact_atoms_over_3.6_angstrom_from_the_semiconductors": 30, "structure_from_the_learned_potential": {"lattice_angstrom": [[0.0, 6.951, 0.0], [-10.033, -3.476, 0.0], [1.631, 0.015, 39.896]], "species": ["Ir", "Ir", "Ir", "Ir", "Ir", "Ir", "La", "Ge", "La", "Ir", "Ir", "Ir", "Ge", "Ge", "Ir", "Ir", "Ge", "Ge", "Ge", "Ir", "Ge", "Ge", "La", "La", "Ge", "Ge", "Ge", "Ge", "Ge", "Ge", "Ge", "Ge", "Ge", "Ge", "Ge", "Ge", "Ge", "Ge", "Ge", "Ge", "Ge", "Ge", "Ge", "Ge", "Ge", "Ge", "Ge", "Ge", "Ge", "Ge", "Ge", "Ge", "Ge", "Ge", "Ge", "Ge", "Ge", "Ge", "Ge", "Ge", "Ge", "Ge", "Ge", "Ge", "Ge", "Ge", "Ge", "Ge", "Ge", "Ge", "Ge", "Ge", "Ge", "Ge", "Ge", "Ge", "Ge", "Ge", "Ge", "Ge", "Ge", "Ge", "Ge", "Ge", "Ge", "La", "Ge", "Ge", "Ir", "La", "Ge", "Ir", "Ir", "Ir", "Ge", "La", "La", "Ir", "Ir", "Ir", "Ir", "Ir", "Ir", "Ir", "Ir", "Ir", "La", "La", "Ir", "Ir", "Ir", "Ir", "Ir", "Ir", "Ir", "La", "La", "Ir", "Ir", "Ir", "Ir", "Ir", "Ir", "Ir", "Ir", "Ir", "Ir", "La", "La", "Ir", "Ir", "Ir", "Ir"], "cartesian_positions_angstrom": [[-8.836, 0.801, -16.345], [-4.412, 2.785, -16.177], [-3.144, 0.107, -15.702], [-8.289, -1.649, -15.605], [-6.97, 2.493, -15.632], [-2.425, 4.461, -15.384], [-5.478, -1.731, -14.667], [-2.542, 2.143, -14.503], [-0.187, 6.554, -14.472], [-0.238, 3.133, -14.402], [-5.074, 1.316, -14.055], [-7.83, 0.732, -13.715], [-3.149, -0.472, -13.159], [-7.203, 3.087, -13.326], [-8.379, -1.773, -12.771], [-2.489, 3.96, -12.774], [-9.844, 0.342, -12.123], [-4.668, 2.917, -12.113], [-6.578, -0.379, -11.812], [-4.38, 0.6, -11.275], [-0.085, 0.876, -11.332], [-2.297, 2.18, -11.01], [-7.796, 2.304, -10.567], [-2.02, 5.637, -10.465], [-4.191, 0.117, -8.826], [-7.947, -0.088, -8.794], [-5.871, 3.536, -8.747], [-9.968, -3.387, -8.618], [-2.018, 3.295, -8.594], [-9.961, 1.079, -7.849], [-3.972, 4.698, -7.812], [-7.898, -2.315, -7.778], [-6.082, 1.234, -7.758], [-2.072, 1.038, -7.743], [-8.027, -2.317, -5.325], [-4.013, 4.634, -5.325], [-6.02, 1.158, -5.325], [0.0, 4.634, -5.325], [-2.007, 1.158, -5.325], [-6.02, -1.158, -4.506], [-2.007, 5.793, -4.506], [-4.013, 2.317, -4.506], [-8.027, 2.317, -4.506], [0.0, 2.317, -4.506], [-6.02, -1.158, -2.048], [-2.007, 5.793, -2.048], [-4.013, 2.317, -2.048], [-8.027, 2.317, -2.048], [0.0, 2.317, -2.048], [-4.013, 0.0, -1.229], [0.0, 6.951, -1.229], [-2.007, 3.476, -1.229], [-6.02, 3.476, -1.229], [-8.027, 0.0, -1.229], [-4.013, 0.0, 1.229], [0.0, 6.951, 1.229], [-2.007, 3.476, 1.229], [-6.02, 3.476, 1.229], [-8.027, 0.0, 1.229], [-2.007, 1.158, 2.048], [-8.027, -2.317, 2.048], [0.0, 4.634, 2.048], [-4.013, 4.634, 2.048], [-6.02, 1.158, 2.048], [-2.007, 1.158, 4.506], [-8.027, -2.317, 4.506], [0.0, 4.634, 4.506], [-4.013, 4.634, 4.506], [-6.02, 1.158, 4.506], [0.0, 2.317, 5.325], [-6.02, -1.158, 5.325], [-8.027, 2.317, 5.325], [-2.007, 5.793, 5.325], [-4.013, 2.317, 5.325], [-6.023, -1.147, 7.72], [-8.02, 2.319, 7.763], [-4.082, 2.301, 7.755], [-10.009, -1.162, 7.832], [-2.056, 5.803, 7.897], [-6.066, 3.525, 8.536], [-7.971, 0.014, 8.638], [-2.061, 3.305, 8.73], [-9.924, -3.438, 8.773], [-4.168, 0.052, 8.822], [-6.91, -0.156, 10.917], [-1.757, 5.683, 11.063], [-2.528, 2.19, 11.113], [-8.896, 3.685, 11.279], [-4.561, 0.415, 11.233], [-5.595, 3.337, 11.487], [-0.134, 3.209, 12.247], [-7.962, -1.45, 12.728], [-0.355, 0.853, 13.153], [-2.87, 0.363, 13.205], [-5.444, -0.738, 13.326], [-8.116, 1.664, 13.582], [-2.864, 3.254, 13.964], [-6.107, 3.962, 14.161], [-1.281, 5.619, 14.321], [-5.106, 1.382, 14.636], [-9.89, -0.469, 14.789], [-8.611, -2.771, 15.116], [-3.721, -0.824, 15.298], [-9.445, 1.894, 16.2], [-4.443, 3.666, 16.299], [-6.792, 2.545, 16.373], [-6.719, -0.871, 16.432], [-1.516, 0.797, 16.515], [-1.725, 4.139, 16.516], [-9.54, -0.442, 17.421], [-4.467, 1.189, 17.208], [-8.7, -3.07, 17.86], [-3.772, -1.304, 17.814], [-7.865, 1.277, 18.326], [-3.036, 3.034, 18.485], [-5.894, 3.407, 19.425], [-0.698, 5.057, 19.425], [-5.655, 0.042, 19.346], [-0.698, 1.852, 19.352], [-8.038, -1.09, 19.543], [-3.012, 0.587, 19.501], [-8.93, 3.657, 20.526], [-3.607, 5.055, 20.244], [-7.605, 1.321, 20.916], [-2.511, 2.802, 21.08], [-6.638, -1.063, 21.711], [-1.258, 0.413, 21.498], [-4.33, 0.599, 22.207], [-9.608, -0.889, 22.435], [-4.689, 4.255, 22.447], [-9.515, 2.287, 22.717], [-7.177, 3.433, 22.489], [-2.137, 5.124, 22.406]]}, "structure_relaxed_in_r2scan": {"lattice_angstrom": [[0.0, 6.951, 0.0], [-10.033, -3.476, 0.0], [1.527, -0.126, 39.817]], "species": ["Ir", "Ir", "Ir", "Ir", "Ir", "Ir", "La", "Ge", "La", "Ir", "Ir", "Ir", "Ge", "Ge", "Ir", "Ir", "Ge", "Ge", "Ge", "Ir", "Ge", "Ge", "La", "La", "Ge", "Ge", "Ge", "Ge", "Ge", "Ge", "Ge", "Ge", "Ge", "Ge", "Ge", "Ge", "Ge", "Ge", "Ge", "Ge", "Ge", "Ge", "Ge", "Ge", "Ge", "Ge", "Ge", "Ge", "Ge", "Ge", "Ge", "Ge", "Ge", "Ge", "Ge", "Ge", "Ge", "Ge", "Ge", "Ge", "Ge", "Ge", "Ge", "Ge", "Ge", "Ge", "Ge", "Ge", "Ge", "Ge", "Ge", "Ge", "Ge", "Ge", "Ge", "Ge", "Ge", "Ge", "Ge", "Ge", "Ge", "Ge", "Ge", "Ge", "Ge", "La", "Ge", "Ge", "Ir", "La", "Ge", "Ir", "Ir", "Ir", "Ge", "La", "La", "Ir", "Ir", "Ir", "Ir", "Ir", "Ir", "Ir", "Ir", "Ir", "La", "La", "Ir", "Ir", "Ir", "Ir", "Ir", "Ir", "Ir", "La", "La", "Ir", "Ir", "Ir", "Ir", "Ir", "Ir", "Ir", "Ir", "Ir", "Ir", "La", "La", "Ir", "Ir", "Ir", "Ir"], "cartesian_positions_angstrom": [[-8.878, 1.058, -16.279], [-4.483, 3.002, -16.088], [-3.22, 0.466, -15.794], [-8.192, -1.467, -15.532], [-7.012, 2.817, -15.489], [-2.488, 4.968, -15.054], [-5.465, -1.499, -14.435], [-2.534, 2.432, -14.526], [-0.113, 6.818, -14.455], [-0.26, 3.358, -14.381], [-5.089, 1.479, -14.005], [-7.83, 0.884, -13.665], [-2.975, -0.239, -13.215], [-7.18, 3.208, -13.154], [-8.459, -1.612, -12.747], [-2.754, 3.94, -12.617], [-9.839, 0.457, -12.092], [-4.853, 2.903, -11.879], [-6.687, -0.239, -11.665], [-4.392, 0.535, -11.311], [-0.166, 0.975, -11.302], [-2.373, 2.174, -10.936], [-7.91, 2.461, -10.449], [-2.03, 5.584, -10.488], [-4.208, 0.116, -8.837], [-7.952, -0.07, -8.836], [-5.842, 3.541, -8.745], [-10.026, -3.353, -8.577], [-2.04, 3.299, -8.559], [-9.969, 1.084, -7.856], [-3.967, 4.713, -7.789], [-7.894, -2.3, -7.787], [-6.093, 1.228, -7.763], [-2.127, 1.044, -7.728], [-8.027, -2.317, -5.325], [-4.013, 4.634, -5.325], [-6.02, 1.158, -5.325], [0.0, 4.634, -5.325], [-2.007, 1.158, -5.325], [-6.02, -1.158, -4.506], [-2.007, 5.793, -4.506], [-4.013, 2.317, -4.506], [-8.027, 2.317, -4.506], [0.0, 2.317, -4.506], [-6.02, -1.158, -2.048], [-2.007, 5.793, -2.048], [-4.013, 2.317, -2.048], [-8.027, 2.317, -2.048], [0.0, 2.317, -2.048], [-4.013, 0.0, -1.229], [0.0, 6.951, -1.229], [-2.007, 3.476, -1.229], [-6.02, 3.476, -1.229], [-8.027, 0.0, -1.229], [-4.013, 0.0, 1.229], [0.0, 6.951, 1.229], [-2.007, 3.476, 1.229], [-6.02, 3.476, 1.229], [-8.027, 0.0, 1.229], [-2.007, 1.158, 2.048], [-8.027, -2.317, 2.048], [0.0, 4.634, 2.048], [-4.013, 4.634, 2.048], [-6.02, 1.158, 2.048], [-2.007, 1.158, 4.506], [-8.027, -2.317, 4.506], [0.0, 4.634, 4.506], [-4.013, 4.634, 4.506], [-6.02, 1.158, 4.506], [0.0, 2.317, 5.325], [-6.02, -1.158, 5.325], [-8.027, 2.317, 5.325], [-2.007, 5.793, 5.325], [-4.013, 2.317, 5.325], [-6.013, -1.165, 7.721], [-8.011, 2.325, 7.786], [-4.106, 2.304, 7.742], [-10.0, -1.168, 7.823], [-2.067, 5.815, 7.898], [-6.057, 3.53, 8.593], [-7.961, -0.004, 8.621], [-2.057, 3.308, 8.633], [-9.933, -3.439, 8.788], [-4.198, 0.08, 8.826], [-6.975, -0.199, 10.927], [-1.881, 5.722, 11.031], [-2.644, 2.432, 10.97], [-8.964, 3.689, 11.312], [-4.615, 0.455, 11.257], [-5.739, 3.246, 11.537], [-0.296, 3.204, 12.246], [-8.068, -1.364, 12.8], [-0.4, 0.827, 13.183], [-2.927, 0.356, 13.202], [-5.528, -0.681, 13.348], [-8.195, 1.644, 13.62], [-3.041, 3.168, 13.874], [-6.262, 4.027, 14.182], [-1.279, 5.499, 14.171], [-5.146, 1.299, 14.824], [-10.044, -0.491, 14.806], [-8.709, -2.757, 15.175], [-3.657, -1.051, 15.173], [-9.571, 1.884, 16.243], [-4.631, 3.709, 16.298], [-6.95, 2.668, 16.411], [-6.807, -0.834, 16.476], [-1.728, 0.774, 16.537], [-1.9, 4.192, 16.434], [-9.653, -0.442, 17.397], [-4.668, 1.373, 17.439], [-8.86, -3.04, 17.883], [-3.978, -1.165, 17.746], [-8.018, 1.31, 18.315], [-3.159, 3.192, 18.518], [-6.022, 3.499, 19.492], [-0.781, 5.101, 19.396], [-5.778, -0.056, 19.434], [-0.843, 1.86, 19.35], [-8.208, -1.025, 19.504], [-3.181, 0.693, 19.483], [-9.08, 3.731, 20.534], [-3.669, 5.147, 20.214], [-7.793, 1.347, 20.909], [-2.645, 2.876, 21.09], [-6.862, -0.978, 21.751], [-1.393, 0.434, 21.462], [-4.477, 0.627, 22.292], [-9.814, -0.765, 22.418], [-4.777, 4.341, 22.418], [-9.658, 2.304, 22.641], [-7.287, 3.443, 22.499], [-2.222, 5.106, 22.484]]}}, {"contact_face": "(10-11)", "contact_strains_percent": [5.4, -2.2], "area_angstrom2": 69.7, "formula": "Ge74Ir44La14", "electron_barrier_eV": 0.64, "hole_barrier_eV": 0.01, "interface_energy_J_per_m2": -0.74, "rough_electron_barriers_at_the_semiconductors_upper_and_lower_faces_from_the_field_in_its_middle_eV": [0.46, 0.83], "k_mesh": [4, 4, 1], "largest_force_eV_per_angstrom": 0.114, "relaxation_settled": true, "thickest_mixed_layer_angstrom": 3.4, "contact_atoms": 58, "contact_atoms_over_3.6_angstrom_from_the_semiconductors": 32, "structure_from_the_learned_potential": {"lattice_angstrom": [[0.0, 6.951, 0.0], [-10.033, -3.476, 0.0], [-1.886, -1.974, 39.866]], "species": ["Ir", "La", "Ir", "La", "Ir", "Ir", "Ir", "Ir", "Ir", "Ir", "Ir", "Ir", "La", "La", "Ir", "Ir", "Ir", "Ir", "Ge", "Ge", "Ge", "Ge", "Ge", "La", "La", "Ge", "Ge", "Ge", "Ge", "Ge", "Ge", "Ge", "Ge", "Ge", "Ge", "Ge", "Ge", "Ge", "Ge", "Ge", "Ge", "Ge", "Ge", "Ge", "Ge", "Ge", "Ge", "Ge", "Ge", "Ge", "Ge", "Ge", "Ge", "Ge", "Ge", "Ge", "Ge", "Ge", "Ge", "Ge", "Ge", "Ge", "Ge", "Ge", "Ge", "Ge", "Ge", "Ge", "Ge", "Ge", "Ge", "Ge", "Ge", "Ge", "Ge", "Ge", "Ge", "Ge", "Ge", "Ge", "Ge", "Ge", "Ge", "Ge", "Ge", "La", "Ge", "Ge", "La", "Ir", "Ge", "Ge", "Ge", "Ge", "Ge", "Ge", "Ir", "Ir", "Ir", "La", "Ge", "La", "Ir", "Ir", "Ir", "Ir", "Ir", "Ir", "Ir", "Ir", "Ir", "La", "Ir", "La", "Ir", "Ir", "Ir", "Ir", "Ir", "Ir", "Ir", "Ir", "La", "La", "Ir", "Ir", "Ir", "Ir", "Ir", "Ir", "Ir", "Ir"], "cartesian_positions_angstrom": [[-0.241, 5.449, -16.779], [-0.466, 2.042, -16.801], [-5.396, 4.048, -16.386], [-5.262, 0.28, -16.526], [-2.776, 4.656, -16.63], [-7.895, 3.049, -16.63], [-7.585, -1.341, -15.826], [-2.397, 0.017, -15.234], [-3.39, 2.532, -15.05], [-8.482, 1.032, -14.932], [-9.883, 3.391, -14.64], [-4.153, 5.143, -14.318], [-1.2, 4.357, -13.91], [-6.678, 3.157, -13.903], [-9.021, -1.322, -13.696], [-6.508, -0.4, -13.661], [-4.145, 0.635, -13.312], [-1.513, 1.291, -13.063], [-3.758, 3.013, -12.546], [-8.386, 0.605, -12.332], [-9.455, 3.762, -12.116], [-5.051, -1.488, -12.003], [-1.63, 3.114, -11.181], [-5.862, 1.229, -10.772], [-2.247, 6.419, -10.888], [-8.03, 0.011, -8.819], [-9.981, -3.44, -8.801], [-6.049, 3.56, -8.775], [-1.995, 3.435, -8.664], [-4.077, 0.067, -8.526], [-9.998, 1.186, -7.856], [-8.022, -2.262, -7.819], [-4.046, 4.64, -7.814], [-1.964, 1.132, -7.77], [-6.118, 1.25, -7.697], [-8.027, -2.317, -5.325], [-4.013, 4.634, -5.325], [-6.02, 1.158, -5.325], [0.0, 4.634, -5.325], [-2.007, 1.158, -5.325], [-6.02, -1.158, -4.506], [-2.007, 5.793, -4.506], [-4.013, 2.317, -4.506], [-8.027, 2.317, -4.506], [0.0, 2.317, -4.506], [-6.02, -1.158, -2.048], [-2.007, 5.793, -2.048], [-4.013, 2.317, -2.048], [-8.027, 2.317, -2.048], [0.0, 2.317, -2.048], [-4.013, 0.0, -1.229], [0.0, 6.951, -1.229], [-2.007, 3.476, -1.229], [-6.02, 3.476, -1.229], [-8.027, 0.0, -1.229], [-4.013, 0.0, 1.229], [0.0, 6.951, 1.229], [-2.007, 3.476, 1.229], [-6.02, 3.476, 1.229], [-8.027, 0.0, 1.229], [-2.007, 1.158, 2.048], [-8.027, -2.317, 2.048], [0.0, 4.634, 2.048], [-4.013, 4.634, 2.048], [-6.02, 1.158, 2.048], [-2.007, 1.158, 4.506], [-8.027, -2.317, 4.506], [0.0, 4.634, 4.506], [-4.013, 4.634, 4.506], [-6.02, 1.158, 4.506], [0.0, 2.317, 5.325], [-6.02, -1.158, 5.325], [-8.027, 2.317, 5.325], [-2.007, 5.793, 5.325], [-4.013, 2.317, 5.325], [-6.013, -1.207, 7.744], [-4.057, 2.312, 7.765], [-2.011, 5.836, 7.764], [0.033, 2.246, 7.857], [-7.954, 2.295, 7.828], [-2.068, 3.516, 8.552], [-7.959, -0.103, 8.72], [-4.081, 0.002, 8.68], [-5.945, 3.519, 8.786], [-10.0, 3.363, 8.749], [-1.929, 1.109, 10.75], [-2.933, 4.286, 10.801], [-7.186, -0.853, 11.156], [-8.235, 2.052, 11.108], [-5.491, 4.14, 11.125], [-4.509, -0.533, 11.314], [-9.307, -2.363, 12.273], [-5.098, 1.992, 12.199], [-0.96, 3.8, 12.389], [-1.397, 6.281, 13.246], [-6.751, 3.941, 13.177], [-8.692, -0.234, 13.216], [-1.13, 1.775, 13.921], [-3.57, 0.604, 13.455], [-3.76, 4.526, 14.107], [-6.526, 0.034, 14.29], [-8.911, 3.078, 14.966], [-5.606, 2.227, 14.738], [-0.656, 4.236, 14.856], [-1.967, -0.33, 15.668], [-6.516, -2.146, 15.436], [-3.188, 1.953, 15.756], [-8.25, -0.067, 16.08], [-2.413, 4.212, 16.865], [-4.957, 3.528, 17.132], [-7.269, 2.374, 17.076], [-5.068, 0.033, 17.221], [-10.067, 1.762, 17.252], [-10.385, -1.583, 17.307], [-2.279, -0.512, 18.259], [-7.325, -1.995, 17.902], [-3.038, 2.07, 18.453], [-8.132, 0.542, 18.73], [-3.822, 4.609, 19.24], [-8.868, 3.174, 18.996], [-3.764, 0.225, 20.3], [-8.751, -1.519, 20.246], [-6.143, 2.732, 20.132], [-0.916, 4.456, 20.248], [-6.103, -1.042, 20.036], [-1.148, 0.909, 20.179], [-3.267, 2.681, 20.963], [-7.89, 0.632, 21.345], [-4.294, 4.981, 21.888], [-9.046, 3.018, 21.541], [-5.504, 0.437, 22.209], [-0.111, 2.007, 22.354]]}, "structure_relaxed_in_r2scan": {"lattice_angstrom": [[0.0, 6.951, 0.0], [-10.033, -3.476, 0.0], [-1.839, -2.177, 39.87]], "species": ["Ir", "La", "Ir", "La", "Ir", "Ir", "Ir", "Ir", "Ir", "Ir", "Ir", "Ir", "La", "La", "Ir", "Ir", "Ir", "Ir", "Ge", "Ge", "Ge", "Ge", "Ge", "La", "La", "Ge", "Ge", "Ge", "Ge", "Ge", "Ge", "Ge", "Ge", "Ge", "Ge", "Ge", "Ge", "Ge", "Ge", "Ge", "Ge", "Ge", "Ge", "Ge", "Ge", "Ge", "Ge", "Ge", "Ge", "Ge", "Ge", "Ge", "Ge", "Ge", "Ge", "Ge", "Ge", "Ge", "Ge", "Ge", "Ge", "Ge", "Ge", "Ge", "Ge", "Ge", "Ge", "Ge", "Ge", "Ge", "Ge", "Ge", "Ge", "Ge", "Ge", "Ge", "Ge", "Ge", "Ge", "Ge", "Ge", "Ge", "Ge", "Ge", "Ge", "La", "Ge", "Ge", "La", "Ir", "Ge", "Ge", "Ge", "Ge", "Ge", "Ge", "Ir", "Ir", "Ir", "La", "Ge", "La", "Ir", "Ir", "Ir", "Ir", "Ir", "Ir", "Ir", "Ir", "Ir", "La", "Ir", "La", "Ir", "Ir", "Ir", "Ir", "Ir", "Ir", "Ir", "Ir", "La", "La", "Ir", "Ir", "Ir", "Ir", "Ir", "Ir", "Ir", "Ir"], "cartesian_positions_angstrom": [[-0.287, 5.535, -16.748], [-0.472, 2.1, -16.781], [-5.398, 4.068, -16.369], [-5.232, 0.289, -16.573], [-2.806, 4.749, -16.565], [-7.909, 3.098, -16.58], [-7.583, -1.304, -15.782], [-2.333, 0.04, -15.226], [-3.362, 2.541, -15.07], [-8.512, 1.065, -14.922], [-9.873, 3.423, -14.557], [-4.115, 5.078, -14.204], [-1.164, 4.36, -13.818], [-6.672, 3.184, -13.822], [-8.976, -1.306, -13.619], [-6.506, -0.338, -13.648], [-4.129, 0.665, -13.413], [-1.535, 1.39, -12.96], [-3.822, 3.056, -12.535], [-8.316, 0.622, -12.273], [-9.499, 3.901, -11.999], [-5.07, -1.352, -11.961], [-1.758, 3.19, -11.112], [-5.763, 1.319, -10.694], [-2.237, 6.455, -10.832], [-8.039, 0.03, -8.856], [-9.98, -3.417, -8.756], [-6.078, 3.608, -8.77], [-2.013, 3.45, -8.618], [-4.088, 0.074, -8.493], [-9.993, 1.189, -7.856], [-8.031, -2.225, -7.818], [-4.069, 4.646, -7.806], [-1.984, 1.146, -7.76], [-6.138, 1.266, -7.7], [-8.027, -2.317, -5.325], [-4.013, 4.634, -5.325], [-6.02, 1.158, -5.325], [0.0, 4.634, -5.325], [-2.007, 1.158, -5.325], [-6.02, -1.158, -4.506], [-2.007, 5.793, -4.506], [-4.013, 2.317, -4.506], [-8.027, 2.317, -4.506], [0.0, 2.317, -4.506], [-6.02, -1.158, -2.048], [-2.007, 5.793, -2.048], [-4.013, 2.317, -2.048], [-8.027, 2.317, -2.048], [0.0, 2.317, -2.048], [-4.013, 0.0, -1.229], [0.0, 6.951, -1.229], [-2.007, 3.476, -1.229], [-6.02, 3.476, -1.229], [-8.027, 0.0, -1.229], [-4.013, 0.0, 1.229], [0.0, 6.951, 1.229], [-2.007, 3.476, 1.229], [-6.02, 3.476, 1.229], [-8.027, 0.0, 1.229], [-2.007, 1.158, 2.048], [-8.027, -2.317, 2.048], [0.0, 4.634, 2.048], [-4.013, 4.634, 2.048], [-6.02, 1.158, 2.048], [-2.007, 1.158, 4.506], [-8.027, -2.317, 4.506], [0.0, 4.634, 4.506], [-4.013, 4.634, 4.506], [-6.02, 1.158, 4.506], [0.0, 2.317, 5.325], [-6.02, -1.158, 5.325], [-8.027, 2.317, 5.325], [-2.007, 5.793, 5.325], [-4.013, 2.317, 5.325], [-6.016, -1.151, 7.737], [-4.07, 2.339, 7.768], [-2.028, 5.876, 7.762], [0.01, 2.306, 7.856], [-7.98, 2.356, 7.815], [-2.084, 3.559, 8.557], [-7.965, -0.045, 8.715], [-4.061, 0.021, 8.685], [-5.956, 3.561, 8.744], [-10.055, 3.442, 8.733], [-1.868, 1.292, 10.893], [-3.014, 4.107, 10.889], [-7.123, -0.818, 11.099], [-8.321, 2.316, 11.026], [-5.587, 4.035, 11.14], [-4.339, -0.722, 11.224], [-9.211, -1.91, 12.488], [-5.301, 1.868, 12.259], [-0.658, 3.783, 12.574], [-1.526, 6.25, 13.143], [-6.73, 3.95, 13.257], [-8.128, 0.232, 13.176], [-1.268, 1.624, 13.997], [-3.73, 0.424, 13.446], [-3.593, 4.148, 14.13], [-6.044, -0.336, 14.288], [-8.968, 2.955, 14.867], [-5.678, 2.075, 14.768], [-0.326, 3.824, 15.02], [-1.9, -0.581, 15.621], [-6.47, -2.352, 15.583], [-3.247, 1.693, 15.84], [-7.952, -0.111, 16.062], [-2.3, 3.974, 16.911], [-4.849, 3.249, 17.172], [-7.258, 2.305, 17.114], [-4.995, -0.149, 17.373], [-10.004, 1.632, 17.265], [-10.295, -1.713, 17.336], [-2.181, -0.7, 18.248], [-7.374, -2.076, 17.967], [-2.954, 1.889, 18.53], [-8.096, 0.412, 18.736], [-3.735, 4.407, 19.265], [-8.841, 3.046, 19.045], [-3.652, -0.009, 20.31], [-8.71, -1.653, 20.299], [-6.118, 2.646, 20.161], [-0.886, 4.263, 20.27], [-6.07, -1.127, 20.113], [-1.066, 0.721, 20.205], [-3.276, 2.484, 21.02], [-7.826, 0.529, 21.36], [-4.244, 4.821, 21.884], [-9.053, 2.88, 21.605], [-5.464, 0.328, 22.216], [-0.07, 1.85, 22.425]]}}], "notes_on_the_results": {"notes": ["at hole barriers under 0.02 eV the Fermi level is inside r²SCAN's own valence band, whose holes may hold the barrier up", "in all of its cells the two crystals have mixed, so the interface isn't abrupt: the barrier there is that of the mixed layer found, and not of the contact's own crystal and face, and the interface energy includes the heat of that reaction, as far as this thin cell and short search let it go", "the search could add or remove atoms at the chemical potentials given, as if from a reservoir, and the interface energy includes what that gained; had the two crystals been their only source, with pure elements left over, the same cells would give −0.34 J/m², or less if those elements reacted in turn"]}, "run_times": ["structure search with the learned potential PET-MAD, 5 runs (132 to 191 atoms): 483 to 1,146 s each on 16 vCPUs (AMD EPYC, Intel Xeon).", "r²SCAN relaxation in our DFT code (191 atoms): 735 s on 60 vCPUs (AMD EPYC).", "r²SCAN single point in our DFT code (191 atoms): 871 s on 60 vCPUs (AMD EPYC).", "r²SCAN relaxation in our DFT code, 2 runs (132 to 133 atoms): 363 to 717 s each on 16 vCPUs (AMD EPYC, Intel Xeon).", "r²SCAN single point in our DFT code (133 atoms): 173 s on 60 vCPUs (AMD EPYC).", "r²SCAN single point in our DFT code (132 atoms): 251 s on 16 vCPUs (AMD EPYC)."]}